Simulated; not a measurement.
{"formula": "Tl3WO3F3", "space_group": "R3", "property": "spin–orbit splittings at the band edges", "method": {"name": "r²SCAN with spin–orbit coupling", "program": "dft", "known_error": "In our tests on 11 semiconductors with no atom heavier than tellurium, r²SCAN's split-off energies were typically 5% under the measured ones (in Carrier and Wei, arXiv:cond-mat/0403409), while its gaps are usually too narrow, and its spin splittings have had only one test against measurement (Sakano et al., arXiv:1205.3005)."}, "notes": ["The bands, and so the gap, were made self-consistent with spin–orbit coupling, with no atom moved.", "Coordinates of k are in the reciprocal axes of the conventional cell.", "The remaining notes are on the crystal's structure and ground state.", "In a wide-gap oxide of Ti, V, Nb, Ta, Mo or W, the gap in r²SCAN is typically 0 to 15% below the measured edge of absorption, by our tests.", "With spin–orbit coupling a gap in r²SCAN is usually too narrow, so it needn't be nearer the real one than the gap without."], "values": {"r²SCAN_gap_without_the_coupling_eV": 3.65, "r²SCAN_gap_with_the_coupling_eV": 3.34, "valence_top_at": "Γ", "conduction_bottom_at": "near k = (0.49, −0.24, 1.42)", "valence_spin_splitting_meV": 0, "valence_spin_splitting_coefficient_α_eV_Å": "under 0.05", "conduction_spin_splitting_meV": 220}, "structure": {"cell": {"a": 6.49, "c": 15.187}, "sites": [["Tl", "3a", 0, 0, 0], ["Tl", "3a", 0, 0, 0.2377], ["Tl", "3a", 0, 0, 0.4944], ["W", "3a", 0, 0, 0.7472], ["O", "9b", 0.0606, 0.4585, 0.4649], ["F", "9b", 0.1313, 0.7104, 0.3172]], "relaxed_in": "r²SCAN", "starting_structure": "a calculated one from the Open Quantum Materials Database"}, "ground_state": {"method": "r²SCAN", "program": "dft", "energy_above_hull_meV_per_atom": 0, "magnetic_order": "none"}, "notes_on_the_results": {"notes": ["Without the coupling, neither edge is a threefold level that lies clear of the other bands, so no split-off energy is given.", "Spins at the valence edge: the band's two branches lie within 1 meV of each other. Near Γ they have no splitting that is linear in k, or one with a coefficient under 0.05 eV Å. The fit gives about 0.040, which is too small to be resolved here.", "Spins at the conduction edge: the band's two branches lie 224 meV apart. The edge is a valley away from the k-points at which time reversal makes them meet, so it has no linear coefficient. Of such points the band comes nearest to the edge at the zone-boundary point k = (0, 0, 1.5), 277 meV higher, near which its branches part by 2αk, with α of 0.68 eV Å along [0 0 1] and 0.27 across it."]}, "run_times": {"this_property": ["r²SCAN+SOC single point with band energies (10 atoms, 4×4×4 k-mesh, with a search for the band edges over many further k-points): 24 s on 16 vCPUs (Intel Xeon)."]}}